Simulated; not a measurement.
{"formula": "LiCeBr5", "space_group": "C2/c", "property": "relaxed structure and formation energy", "method": {"name": "r²SCAN+rVV10", "program": "dft", "known_error": "On compounds with a large volume per atom in our tests, it missed measured formation enthalpies by 0.06 eV per atom and volumes by 1.7% on average. Its competing phases and elements may have used any of our builds. Put on one zero, their energies agreed within 0.13 meV per atom in nine of ten, but about one magnetic run in fifty ended in another state."}, "notes": ["The hull is built from a list of measured and predicted phases of these elements, in the same method. Most of those were relaxed by a learned potential and then loosely by DFT, which in a few left the potential's cell as it was.", "A label such as Br1 counts that element's sites, in the structure's order.", "The formation energy is relative to bcc Li, fcc Ce and solid Br₂.", "Our list of phases has no other structure of this formula, so none was compared.", "r²SCAN leaves the 4f electron of trivalent Ce at the Fermi level, which can make an insulator a metal. A partly filled 4f shell has several states in r²SCAN, and a calculation can end in one that is up to 0.1 eV per atom above the lowest.", "The gap of a halide in r²SCAN+rVV10 is typically 25 to 35% too narrow, by our tests."], "caution": "Some of these results are doubtful; see the notes after them.", "structure": {"cell": {"a": 10.678, "b": 9.278, "c": 10.725, "beta": 116.97}, "sites": [["Li", "4e", 0, 0.1361, 0.25], ["Ce", "4c", 0.25, 0.25, 0], ["Br", "4e", 0, 0.6846, 0.25], ["Br", "8f", 0.1122, 0.3193, 0.1541], ["Br", "8f", 0.1754, 0.0358, 0.4836]], "relaxed_in": "r²SCAN+rVV10", "before_relaxation": {"source": "a calculated one from the Alexandria database", "space_group": "C2/c", "cell": {"a": 10.996, "b": 10.405, "c": 10.703, "beta": 118.35}, "sites": [["Li", "4e", 0, 0.1303, 0.25], ["Ce", "4c", 0.25, 0.25, 0], ["Br", "4e", 0, 0.6738, 0.25], ["Br", "8f", 0.1224, 0.2932, 0.165], ["Br", "8f", 0.1712, 0.0055, 0.4673]]}}, "values": {"formation_energy_eV_per_atom": -1.68, "energy_above_hull_meV_per_atom": 71, "cohesive_energy_eV_per_atom": 3.59, "band_gap_eV": 1.26, "gap_is_direct": true, "least_direct_gap_eV": 1.26, "density_g_per_cm3": 3.83, "volume_Å3_per_atom": 33.82, "magnetic_order": "none", "dimensions_of_bonding": 3, "is_polar": false, "nearest_neighbours_Å": {"Li–Br": 2.53, "Ce–Br": 2.74}, "neighbours": {"Li": "4 Br (2 at 2.53 and 2 at 2.55 Å) [LiBr₄, with angles of 96, 97, 112 and 137°]", "Ce": "6 Br (2 at 2.74, 2 at 2.75 and 2 at 2.86 Å) [CeBr₆ octahedron]", "Br1": "2 Ce at 2.86 Å (156° apart)", "Br2": "1 Li at 2.55 Å and 1 Ce at 2.74 Å", "Br3": "1 Li at 2.53 Å and 1 Ce at 2.75 Å"}, "lowest_mixture_of_other_formulas": [{"formula": "Li2CeBr6", "space_group": "P-31c", "share_of_atoms": 0.643, "formation_energy_eV_per_atom": -1.749, "structure_is_by_analogy": true}, {"formula": "CeBr4", "space_group": "I4_1/a", "share_of_atoms": 0.357, "formation_energy_eV_per_atom": -1.754, "structure_is_by_analogy": true}], "energy_above_that_mixture_meV_per_atom": 71}, "notes_on_the_results": {"notes": ["DFT reaches this structure both by itself and after a learned potential has taken the relaxation's first steps. No distortion of lower symmetry was looked for, except any that an order of spins or orbitals brings, so the crystal may be unstable against one.", "Through its 4 Br, Li shares corners with 4 Ce. Through its 6 Br, Ce shares corners with 4 Li and 2 Ce (Ce–Br–Ce 156°).", "No moments survive from a start with parallel spins.", "The band gap is direct, at the zone-boundary point k = (0.5, 0.5, −0.5). Here k is in the reciprocal axes of the conventional cell.", "Its Ce comes out tetravalent, with no moment, which is doubtful in a compound without N, O, F or Cl: in our tests Ce was trivalent in all 30 such compounds that had a gap and a measured structure, though most of their formulas ask for that. So the real crystal, if it exists, may have moments on Ce, and then a narrower gap or none, whatever the method's usual error."]}, "run_times": {"relaxation_and_ground_state": ["The learned potential PET-MAD, first guess at the structure, which DFT may not use (14 atoms): 11 s on 4 vCPUs (Intel Xeon).", "r²SCAN+rVV10 single point, 2 runs (14 atoms): 8 s (3×3×3 k-mesh, spin-polarised) and 8 s (98 k-points) on 16 vCPUs (Intel Xeon).", "r²SCAN+rVV10 single point (14 atoms, 18 k-points, spin-polarised): 12 s on 4 vCPUs (AMD EPYC).", "r²SCAN+rVV10 relaxation, 4 runs (14 atoms): from 9 s (30 k-points, 2 steps) to 14 s (3×3×3 k-mesh, 8 steps) on 16 vCPUs (Intel Xeon), summing to 41 s.", "r²SCAN+rVV10 single point with band energies, 2 runs (14 atoms, 30 k-points): 7 s (bands at 13 k-points) and 10 s (bands at 44 k-points) on 16 vCPUs (Intel Xeon).", "Together these used 21 vCPU-minutes."]}}